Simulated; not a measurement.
{"formula": "Ag2Cr2AsS6", "space_group": "C2/m", "property": "infrared spectrum", "method": {"name": "r²SCAN, from the harmonic vibrations at Γ and the Born charges, with those charges from Berry phases, and with the electronic permittivity in PBEsol+U (U = 2.8 eV on Cr)", "program": "dft", "known_error": "In our tests of r²SCAN on 200 measured infrared and Raman lines of 41 crystals, half of the frequencies were within 1.6% and nine in ten within 7%, soft ones worst, but no intensity was compared with a measurement; none of those tests was on a magnet."}, "notes": ["By symmetry, the optical modes are 7Ag + 8Bg, seen in Raman spectra alone; and 6Au + 9Bu, seen in infrared spectra alone.", "Only a few kinds of bond are examined in naming a mode's motion, so it may also stretch others.", "The lines are at their harmonic, transverse frequencies. Stability away from Γ wasn't calculated. Intensities are areas, averaged over directions and for a mole of the formula as it's written. A relative one has the largest as 100, and is null where symmetry forbids the line. Brackets give the direction of the field that is absorbed. Only the main shares of the kinetic energy are given.", "The remaining notes are on the crystal's structure and ground state.", "r²SCAN can choose the wrong magnetic order, or give one to a crystal that really has none."], "caution": "Some of these results are doubtful; see the notes after them.", "values": {"infrared_active_lines": 15, "strongest_line_cm-1": 248, "its_intensity_km_per_mol": 587, "total_intensity_km_per_mol": 3131, "highest_polar_longitudinal_frequency_cm-1": 396, "lines": [{"frequency_cm-1": 10, "symmetry": "Bg", "relative_intensity": null, "raman_active": true, "kinetic_energy": "Ag 100%"}, {"frequency_cm-1": 25, "symmetry": "Bu (⊥ b)", "relative_intensity": 3, "raman_active": false, "kinetic_energy": "Ag 62%, S 18%"}, {"frequency_cm-1": 39, "symmetry": "Au (∥ b)", "relative_intensity": 0, "raman_active": false, "kinetic_energy": "Ag 63%, S 17%"}, {"frequency_cm-1": 48, "symmetry": "Ag", "relative_intensity": null, "raman_active": true, "kinetic_energy": "Ag 100%"}, {"frequency_cm-1": 121, "symmetry": "Bg", "relative_intensity": null, "raman_active": true, "kinetic_energy": "Ag 83%"}, {"frequency_cm-1": 141, "symmetry": "Bu (⊥ b)", "relative_intensity": 1, "raman_active": false, "kinetic_energy": "As 47%, S 38%"}, {"frequency_cm-1": 163, "symmetry": "Bg", "relative_intensity": null, "raman_active": true, "kinetic_energy": "Cr 56%, S 42%"}, {"frequency_cm-1": 164, "symmetry": "Bu (⊥ b)", "relative_intensity": 34, "raman_active": false, "kinetic_energy": "Ag 32%, S 26%, As 25%"}, {"frequency_cm-1": 182, "symmetry": "Bu (⊥ b)", "relative_intensity": 24, "raman_active": false, "kinetic_energy": "S 46%, As 39%"}, {"frequency_cm-1": 197, "symmetry": "Au (∥ b)", "relative_intensity": 70, "raman_active": false, "kinetic_energy": "As 69%, S 19%"}, {"frequency_cm-1": 219, "symmetry": "Bu (⊥ b)", "relative_intensity": 46, "raman_active": false, "kinetic_energy": "As 43%, S 38%"}, {"frequency_cm-1": 235, "symmetry": "Ag", "relative_intensity": null, "raman_active": true, "kinetic_energy": "S 53%, Cr 47%"}, {"frequency_cm-1": 243, "symmetry": "Bg", "relative_intensity": null, "raman_active": true, "kinetic_energy": "S 83%, Cr 16%"}, {"frequency_cm-1": 246, "symmetry": "Bu (⊥ b)", "relative_intensity": 42, "raman_active": false, "kinetic_energy": "S 88%"}, {"frequency_cm-1": 248, "symmetry": "Au (∥ b)", "relative_intensity": 100, "raman_active": false, "kinetic_energy": "S 81%"}, {"frequency_cm-1": 258, "symmetry": "Ag", "relative_intensity": null, "raman_active": true, "kinetic_energy": "S 99%"}, {"frequency_cm-1": 259, "symmetry": "Bg", "relative_intensity": null, "raman_active": true, "kinetic_energy": "Cr 54%, S 45%"}, {"frequency_cm-1": 270, "symmetry": "Ag", "relative_intensity": null, "raman_active": true, "kinetic_energy": "S 100%"}, {"frequency_cm-1": 272, "symmetry": "Ag", "relative_intensity": null, "raman_active": true, "kinetic_energy": "S 99%"}, {"frequency_cm-1": 282, "symmetry": "Au (∥ b)", "relative_intensity": 0, "raman_active": false, "kinetic_energy": "S 99%", "motion": "stretches Cr–S"}, {"frequency_cm-1": 287, "symmetry": "Bu (⊥ b)", "relative_intensity": 14, "raman_active": false, "kinetic_energy": "S 70%, Cr 19%"}, {"frequency_cm-1": 290, "symmetry": "Bg", "relative_intensity": null, "raman_active": true, "kinetic_energy": "S 66%, Cr 32%", "motion": "stretches Cr–S"}, {"frequency_cm-1": 297, "symmetry": "Bg", "relative_intensity": null, "raman_active": true, "kinetic_energy": "S 65%, Cr 32%", "motion": "stretches Cr–S"}, {"frequency_cm-1": 310, "symmetry": "Ag", "relative_intensity": null, "raman_active": true, "kinetic_energy": "Cr 51%, S 49%", "motion": "stretches Cr–S"}, {"frequency_cm-1": 316, "symmetry": "Au (∥ b)", "relative_intensity": 84, "raman_active": false, "kinetic_energy": "S 52%, Cr 48%", "motion": "stretches Cr–S"}, {"frequency_cm-1": 329, "symmetry": "Bu (⊥ b)", "relative_intensity": 79, "raman_active": false, "kinetic_energy": "S 48%, Cr 47%", "motion": "stretches Cr–S"}, {"frequency_cm-1": 332, "symmetry": "Au (∥ b)", "relative_intensity": 0, "raman_active": false, "kinetic_energy": "S 99%", "motion": "stretches Ag–S and Cr–S"}, {"frequency_cm-1": 366, "symmetry": "Ag", "relative_intensity": null, "raman_active": true, "kinetic_energy": "S 100%", "motion": "stretches Ag–S and Cr–S"}, {"frequency_cm-1": 368, "symmetry": "Bg", "relative_intensity": null, "raman_active": true, "kinetic_energy": "S 83%", "motion": "stretches Ag–S and Cr–S"}, {"frequency_cm-1": 390, "symmetry": "Bu (⊥ b)", "relative_intensity": 34, "raman_active": false, "kinetic_energy": "S 63%, Cr 27%", "motion": "stretches Cr–S and Ag–S"}]}, "structure": {"cell": {"a": 6.128, "b": 10.544, "c": 6.986, "beta": 92.98}, "sites": [["Ag", "4g", 0, 0.1484, 0], ["Cr", "4h", 0, 0.3384, 0.5], ["As", "2c", 0, 0, 0.5], ["S", "4i", 0.3484, 0, 0.6888], ["S", "8j", 0.1605, 0.1715, 0.3155]], "relaxed_in": "r²SCAN", "starting_structure": "a calculated one from the Alexandria database"}, "ground_state": {"method": "r²SCAN", "program": "dft", "energy_above_hull_meV_per_atom": 38, "magnetic_order": "antiferromagnetic"}, "notes_on_the_results": {"notes": ["HSE06 gave no electronic permittivity. The response to a field didn't converge with the k-points of our usual mesh, and no finer one was run. So PBEsol stood in for HSE06, with a U of 2.8 eV on Cr. In our tests PBEsol+U's value was 8 to 34% above HSE06's in seven magnets, and 81% in one with a narrow gap, so it doesn't compare well with another crystal's in HSE06.", "The second strongest line, at 316 cm⁻¹, is 84% as strong as the strongest, so a small error could make them change places.", "The Born charges, as means over directions and each element's atoms, are 0.84 for Ag, 1.91 for Cr, 4.39 for As and −1.65 for S. A line's dipole needn't follow from the mean Born charges, since their principal values run from 0.59 to 1.25 for Ag, from 0.49 to 2.62 for Cr, from 1.85 to 5.84 for As and from −2.18 to −0.78 for S.", "The lowest vibration at Γ, at 10 cm⁻¹, is too near zero to tell whether the crystal would distort.", "The remaining notes are on the crystal's structure and ground state.", "Without a U, the gap in r²SCAN of a compound with moments on an open d shell can be several times too narrow."]}, "run_times": {"this_property": ["r²SCAN finite-difference Γ-point phonons with their ground state, 2 runs (22 atoms, spin-polarised): 11 min (50 k-points) and 36 min (192 k-points) on 16 vCPUs (AMD EPYC).", "r²SCAN single point with Berry-phase polarisation, 21 runs (22 atoms, 108 k-points, spin-polarised): 29 to 82 s each on 16 vCPUs (AMD EPYC), summing to 20 min.", "HSE06 single point (22 atoms, 24 k-points, spin-polarised): 92 s on 16 vCPUs (AMD EPYC).", "HSE06 DFPT permittivity and Born charges with their ground state (22 atoms, 24 k-points, spin-polarised): 93 min on 32 vCPUs (AMD EPYC).", "PBEsol+U single point, 8 runs (22 atoms, spin-polarised): from 13 s (12 k-points, light settings) to 42 s (24 k-points) on 4 vCPUs (AMD EPYC), summing to 3.6 min.", "PBEsol+U single point (22 atoms, 96 k-points, spin-polarised): 23 s on 16 vCPUs (AMD EPYC).", "PBEsol+U search for the lowest filling of the orbitals, 2 runs (22 atoms, 9 k-points, spin-polarised, light settings): 9 to 12 s each on 4 vCPUs (AMD EPYC).", "PBEsol+U single point with band energies, 3 runs (22 atoms, 96 k-points, spin-polarised): from 26 s (bands at 26 k-points) to 61 s (bands at 98 k-points) on 16 vCPUs (AMD EPYC), summing to 2.1 min.", "PBEsol+U DFPT permittivity and Born charges with their ground state (22 atoms, 96 k-points, further k-points of its own for the field's response, spin-polarised): 4.6 min on 16 vCPUs (AMD EPYC).", "Together these used 70 vCPU-hours."]}}